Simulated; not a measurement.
{"formula": "RbOsCl2F6", "space_group": "Pmmn", "property": "altermagnetism and spin splitting", "method": {"name": "r²SCAN+rVV10", "program": "dft", "known_error": "Its classing of a given order agreed with a second analysis for all 137 antiferromagnets in our tests, so it is as sure as the calculated order and structure."}, "notes": ["These values belong to the calculated collinear order, which may well not be the real one, and another order would have others.", "In the calculated order, spins are opposed in all of the Os–Os pairs at 5.69 Å and in none at 6.27 Å. The real crystal's pattern can be another.", "The values leave out spin–orbit coupling.", "The remaining notes are on the crystal's structure and ground state.", "Without a U, the gap in r²SCAN+rVV10 of a compound with moments on an open d shell can be several times too narrow.", "With spin–orbit coupling a gap in r²SCAN+rVV10 is usually too narrow, so it needn't be nearer the real one than the gap without.", "The magnetic orders were compared without spin–orbit coupling, which is strong on Os, and can change which is lowest.", "r²SCAN+rVV10 can choose the wrong magnetic order, or give one to a crystal that really has none."], "caution": "The crystal's structure or ground state is in some doubt; see the notes after the results.", "structure": {"origin_choice": 2, "cell": {"a": 6.268, "b": 7.409, "c": 8.414}, "sites": [["Rb", "2a", 0.25, 0.25, 0.0869], ["Os", "2b", 0.25, 0.75, 0.3239], ["Cl", "4e", 0.25, 0.615, 0.7924], ["F", "4e", 0.25, 0.4956, 0.3199], ["F", "4f", 0.5348, 0.25, 0.5238], ["F", "4f", 0.5362, 0.25, 0.8398]], "relaxed_in": "r²SCAN+rVV10", "starting_structure": "a calculated one from the Alexandria database"}, "values": {"is_altermagnet": false, "largest_spin_moment_within_a_sphere_μB": 1.37}, "ground_state": {"method": "r²SCAN+rVV10", "program": "dft", "energy_above_hull_meV_per_atom": 84, "magnetic_order": "antiferromagnetic"}, "notes_on_the_results": {"notes": ["It isn't an altermagnet, since an inversion takes one spin's atoms to the other's, which makes the two spins' bands the same at every k-point. None of the orders that were searched is one.", "The remaining notes are on the crystal's structure and ground state.", "The crystal's relaxation moved far from the starting structure."]}}